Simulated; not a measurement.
{"formula": "Tm3Ir", "space_group": "Pnma", "property": "Mössbauer parameters", "of": {"nucleus": "193Ir"}, "method": {"name": "r²SCAN", "program": "our DFT code", "known_error": "These runs use's own PAW data, which differ from the ground state's."}, "notes": ["Spin–orbit coupling is left out, which can move the gradients at and beside Ir. In our tests it moved some heavy elements' by next to nothing, and Bi's in Bi₂Se₃ by over half.", "The remaining notes are on the crystal's structure and ground state.", "Tm is calculated as trivalent, with its 4f electrons held in the core, so their moment and levels are left out. Its PAW file is pslibrary's, regenerated with an added f projector that was set by agreement with VASP.", "The ground state's values with spin–orbit coupling are our DFT code's without it, plus the changes that VASP finds in r²SCAN, since our DFT code can't add it with our PAW files that hold 4f electrons in the core."], "structure": {"cell": {"a": 7.11, "b": 8.924, "c": 6.347}, "sites": [["Tm", "4c", 0.0357, 0.25, 0.1208], ["Tm", "8d", 0.1754, 0.061, 0.6777], ["Ir", "4c", 0.3889, 0.25, 0.9664]], "relaxed_in": "r²SCAN", "starting_structure": "a calculated one from the Materials Project"}, "values": {"sites": {"Ir": {"isomer_shift_mm_per_s": 2.73, "quadrupole_splitting_mm_per_s": 2.99, "Vzz_1e21_V_per_m2": 19.3, "asymmetry": 0.21, "Vzz_axis": "towards a neighbouring Tm"}}}, "ground_state": {"method": "r²SCAN", "program": "our DFT code", "energy_above_hull_meV_per_atom": null, "magnetic_order_without_4f_moments": null}, "notes_on_the_results": {"notes": ["The parameters are for atoms at rest. Velocities are for the γ ray of 73 keV. The splitting has the sign of eQVzz, for the ground level's tabulated quadrupole moment Q of +751 mb (Stone, IAEA, INDC(NDS)-0833, 2021).", "By Löwdin's projections in our DFT code, Ir's d orbitals hold 8.12 electrons, and dxy + dx²−y² − (dxz + dyz)/2 − dz² is 0.00, with z along the axis of Vzz. These counts move charge from anions to cations, so they compare only between sites with like neighbours, and to about 0.03 electron. A positive imbalance makes Vzz more positive, but uneven p orbitals, which aren't counted, often outweigh it.", "The isomer shift is against Ir metal, from the density at the nucleus by a straight line that is fitted to the measured shifts of 7 sites. So few sites make the known error itself unsure, and five of them are complex ions, which we calculated in salts of our own choice. Any hyperfine field from the 4f moments of Tm is left out.", "The remaining notes are on the crystal's structure and ground state.", "We don't give the energy above the hull, which is in doubt."]}, "run_times": {"this_property": ["Our DFT code, r²SCAN single point with electric field gradients (16 atoms, 480 k-points): 1.8 min on 4 vCPUs (Intel Xeon).", "Our DFT code, r²SCAN single point with electric field gradients on a coarser k-mesh as a check (16 atoms, 240 k-points): 1.7 min on 4 vCPUs (Intel Xeon).", "Our DFT code, r²SCAN single point (16 atoms, 240 k-points): 35 s on 16 vCPUs (AMD EPYC).", "Together these used 23 vCPU-minutes."]}}